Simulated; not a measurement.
{"formula": "Mg2C", "space_group": "Fm-3m", "property": "surface energy and band edges", "of": {"face": "(1 1 0)", "termination": "half a plane of Mg2C, with Mg2C at 1.92 Å beneath it as cut"}, "method": {"name": "r²SCAN on a slab, with HSE06 for the band edges that are marked so", "program": "dft", "known_error": "In our tests on ten faces, ionisation energies were on average 0.4 eV off in HSE06 and 0.8 in r²SCAN, and up to 1.1 and 1.7 too low (MgO), and seven faces' affinities 0.3 and 0.4 eV off on average, and up to 0.9 and 1.2; the surface energy is untested."}, "notes": ["The band edges are the crystal's own, and leave out the face's states in the gap.", "The cut leaves half of one plane on each side, and a face that ends in a whole plane can have very different values.", "The cut breaks 19.2 Mg–C (2.35 Å) bonds per nm², for the two new faces together.", "The slab is bare and stoichiometric. A learned potential (PET-OMat) chose its cut and starting positions, from which r²SCAN relaxed it, with its middle held. A reconstruction may have been missed.", "The remaining notes are on the crystal's structure and ground state.", "The gap in r²SCAN is typically 20 to 30% too narrow, by our tests."], "values": {"surface_energy_J_per_m2": 1.32, "ionisation_energy_eV": 3.88, "electron_affinity_eV": 2.77, "ionisation_energy_hse06_eV": 4.06, "electron_affinity_hse06_eV": 2.67, "gap_at_face_eV": 0.72, "filled_surface_states_above_valence_top_eV": 0.27, "empty_surface_states_below_conduction_bottom_eV": 0.13, "tensile_surface_stress_averaged_over_directions_N_per_m": 1.5, "outer_atoms_move_out_from_slab_middle_A": {"Mg": -0.04, "C": -0.18}}, "structure": {"cell": {"a": 5.422}, "sites": [["Mg", "8c", 0.25, 0.25, 0.25], ["C", "4a", 0, 0, 0]], "relaxed_in": "r²SCAN", "starting_structure": "a calculated one from the Materials Cloud three-dimensional crystals database, as copied in the data set Massive Atomic Diversity", "slab": {"atoms": 66, "thickness_A": 21.1, "surface_cell": {"a": 3.83, "b": 10.84, "gamma": 90.0}}}, "ground_state": {"method": "r²SCAN", "program": "dft", "energy_above_hull_meV_per_atom": 161, "magnetic_order": "none"}, "notes_on_the_results": {"notes": ["Another cut of this face gives 1.5 J/m²."]}, "run_times": {"this_property": ["The learned potential PET-OMat, first guess at the structure, which DFT may not use (3 atoms): 8 s on 4 vCPUs (AMD EPYC).", "The learned potential PET-OMat, screening and relaxations of candidate slabs, 3 runs (at most 128 atoms): from 27 s (1 face) to 61 s (7 faces) on 16 vCPUs, summing to 2.2 min.", "r²SCAN relaxation in a fixed cell, 2 runs (25 k-points, cell with vacuum): 13 s (21 atoms, 2 steps) and 15 s (15 atoms, 4 steps) on 4 vCPUs (AMD EPYC).", "r²SCAN relaxation in a fixed cell, 6 runs (cell with vacuum): from 13 s (24 atoms, 15 k-points, 3 steps) to 2.4 min (66 atoms, 18 k-points, 5 steps) on 16 vCPUs (AMD EPYC), summing to 6.7 min.", "r²SCAN single point, 11 runs: from 2 s (3 atoms, 288 k-points) to 44 s (48 atoms, 10 k-points, cell with vacuum) on 4 vCPUs (AMD EPYC), summing to 2.6 min.", "r²SCAN single point, 5 runs (cell with vacuum): from 19 s (33 atoms, 48 k-points) to 51 s (66 atoms, 24 k-points) on 16 vCPUs (AMD EPYC), summing to 2.6 min.", "r²SCAN single point with band energies, 3 runs: from 1 s (3 atoms, 7×7×7 k-mesh, bands at 1 k-point) to 16 s (21 atoms, 36 k-points, bands at 16 k-points, cell with vacuum) on 4 vCPUs (AMD EPYC), summing to 19 s.", "r²SCAN single point with band energies, 3 runs (cell with vacuum): from 28 s (33 atoms, 48 k-points, bands at 33 k-points) to 1.7 min (66 atoms, 24 k-points, bands at 21 k-points) on 16 vCPUs (AMD EPYC), summing to 3.1 min.", "HSE06 single point with band energies, 2 runs (3 atoms, 7×7×7 k-mesh): 5 s (bands at 1 k-point) and 12 s (bands at 3 k-points) on 16 vCPUs.", "HSE06 single point, 4 runs (cell with vacuum): from 17 s (15 atoms, 16 k-points) to 9.9 min (48 atoms, 10 k-points) on 16 vCPUs (AMD EPYC), summing to 16 min.", "Together these used 8.4 vCPU-hours.", "These runs were for 4 cuts of its faces together."]}}